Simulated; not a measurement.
{"formula": "Rh4SnSi3", "space_group": "Pm", "property": "Bader charges", "method": {"name": "r²SCAN, with Bader's analysis of the density", "program": "our DFT code", "known_error": "In our tests on over 100 crystals, our DFT code's and VASP's mean charges of an element differed by 0.01 e in the median, and by about 0.3 e at most, in perchlorates, where our DFT code's match a calculation with all the electrons."}, "notes": ["Sites are numbered by element in the order of the structure's list, and are given only where an element's atoms differ by 0.05 e or more.", "A Bader charge is not an oxidation state: in a salt it's usually smaller, and in an alloy it also counts how the atoms share the space.", "Our own script averages the atoms' charges, and gives any maximum of the density on a bond between two like atoms of a non-metal or metalloid to those atoms.", "Electrons between the atoms, as in an electride, count as an atom's unless the density has a maximum there.", "The values leave out spin–orbit coupling."], "values": {"mean_charges_e": {"Rh": -0.75, "Sn": 0.69, "Si": 0.78}, "charges_of_unlike_sites_e": {"Rh1": -0.64, "Rh2": -0.87, "Rh3": -0.69, "Rh4": -0.81, "Si1": 0.93, "Si2": 0.6, "Si3": 0.8}, "mean_basin_volumes_Å3": {"Rh": 17.3, "Sn": 16.1, "Si": 11.6}}, "structure": {"cell": {"a": 5.646, "b": 3.247, "c": 6.543, "beta": 91.1}, "sites": [["Rh", "1a", 0, 0, 0], ["Rh", "1a", 0.4891, 0, 0.0714], ["Rh", "1b", 0.0005, 0.5, 0.6289], ["Rh", "1b", 0.4766, 0.5, 0.5096], ["Sn", "1a", 0.8095, 0, 0.363], ["Si", "1a", 0.3047, 0, 0.7345], ["Si", "1b", 0.1999, 0.5, 0.2214], ["Si", "1b", 0.6803, 0.5, 0.8594]], "relaxed_in": "r²SCAN", "starting_structure": "a calculated one from the Open Quantum Materials Database"}, "ground_state": {"method": "r²SCAN", "program": "our DFT code", "energy_above_hull_meV_per_atom": 95, "magnetic_order": "none"}, "run_times": {"this_property": ["Our DFT code, r²SCAN single point with Bader charges (8 atoms, 720 k-points): 39 s on 16 vCPUs (Intel Xeon)."]}}